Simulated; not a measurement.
{"material": "A free film of rutile (P4₂/mnm) GeO2 with (001) faces, 3 layers of cations thick, at its crystal's own lattice, bare", "series": ["A free film of a compound in the phase rutile (P4₂/mnm) with (001) faces, 3 layers of cations thick, at its crystal's own lattice, bare. What changes is the compound.", "A free film of rutile (P4₂/mnm) GeO2 with (001) faces, at its crystal's own lattice, bare. What changes is the thickness."], "method": "Plane-wave PAW DFT in VASP 6.6.1, with static nuclei and a 600 eV cutoff, on a neutral periodic film of Ge3O6 with 14 Å of vacuum and a dipole correction. It was cut from the crystal's r²SCAN+rVV10 structure (indexed on a cell of 4.404, 4.404 and 2.875 Å at 90.0°, 90.0° and 90.0°), with a face of 4.404 × 4.404 Å at 90.0°. Energies are on a 2×4 k-mesh that is shifted off Γ. Levels are on a 4×4 one with Γ, which can miss a band's edge, and so are HSE06's energies, as differences from r²SCAN+rVV10's. One-shot HSE06 is HSE06's energy and levels on r²SCAN+rVV10's orbitals, without self-consistency. There is no vibrational energy, substrate or electrode. The learned potential PET-MAD, with an electrostatic term of ours, relaxed 155 arrangements of a face on 1 cut between the layers of cations, with the inside held, and then 58 whole films. It also relaxed 1 start made from the forms that like films take at another thickness or strain, in a smaller cell or in a like compound. With steps from PET-MAD, r²SCAN+rVV10 relaxed 5 structures, and this is the lowest that keeps the phase. The others ended -0.64, -0.64, -0.64 and -0.64 eV from it. No larger cell was searched, and no other phase unless this film or a like one fell into it. It was held to the symmetry that it was cut with. The other functionals' values are single points on that structure and on its crystal's. By our own marks, a film keeps its phase if at most a twentieth of its middle layers' bonds break, as few are new, and as vectors they lie within 0.35 Å of the crystal's on average. A bond that moves by over 1.2 Å counts as broken.", "known_errors": ["r²SCAN+rVV10's bare surface energies, as means over Wulff shapes, against 17 measured on oxides, nearly all by calorimetry on powders: 28% off on average (our mark is 25%), and 7 are too large in size; the changes between them are 79% off (mark 50%), and 37 of 49 go the right way. This missed our marks. The measurements disagree too: monoclinic ZrO2 has 3.45 J/m² by its heat of solution (Radha et al., 2009), and 1.93 by that of adsorbing water (Drazin and Castro, 2015).", "r²SCAN+rVV10's shifts of the outer atoms, against 18 from diffraction on TiO2, Al2O3, MgO and ZnO: 64% off on average (our mark is 40%), and 12 are too large in size; 16 of 18 have the right sign. This missed our marks.", "The crystals' ionisation energies in HSE06, one-shot or self-consistent, against 9 from photoemission on oxides and GaN: 7% off on average (our mark is 10%), and 3 are too large in size; the changes between them are 71% off (mark 50%), and 24 of 27 go the right way. This missed our marks.", "A search with twice the effort, from another seed, found a lower form, by over 0.02 J/m², in 0 of 40 bare films that keep their phase. The largest gain was 0.00 J/m², or 0% of their mean surface energy.", "The records give the forms so found, but a film with no such start may have missed as much.", "In PBEsol, Quantum ESPRESSO's energies for each area differ from VASP's by 1.1% on average, in 82 of our bare films.", "On average over the 15 of our bare GeO2 films that had both, one-shot HSE06 differs from self-consistent HSE06 by 0.5% in the energy for each area, +0.01 eV (+0.1%) in the ionisation energy and -0.02 eV (-0.6%) in the gap."], "thickness_at_the_crystal's_density_nm": 0.43, "r²SCAN+rVV10_phase": "Of the 6 bonds that its middle has as cut, it has broken 0, and it has made 0 new. As vectors they lie 0.12 Å from the crystal's. The coordination there is 5.0. So it keeps its phase, but only while its symmetry is held. Without its symmetry, the lowest film that was found lies 0.64 eV a cell (214 meV per cation) lower in r²SCAN+rVV10, at the same lattice. Of the 6 bonds that that one's middle has as cut, it has broken 0, and it has made 0 new. As vectors they lie 0.40 Å from the crystal's. The coordination there is 4.9. So it narrowly fails our marks, and is counted as having left its phase, though it may only be a distorted form of that.", "energies": {"about": "The film's energy over that of its crystal, for the area of its two faces, so it's their mean.", "surface_energy_J_per_m2": {"r²SCAN+rVV10": 2.753, "r²SCAN": 2.516, "PBEsol": 2.354, "LDA": 2.708, "one-shot HSE06": 2.412, "HSE06": 2.401, "spread_as_percent_of_the_main_value": 14}, "the_compound's_usual_phase": "rutile (P4₂/mnm)", "the_film's_energy_over_that_phase's_crystal_meV_per_cation": {"r²SCAN+rVV10": 2221.6, "r²SCAN": 2031.0, "PBEsol": 1900.2, "LDA": 2185.3, "one-shot HSE06": 1946.5, "HSE06": 1938.2}}, "r²SCAN+rVV10_stress": {"about": "The film's stress beyond its crystal's, as the mean of its two faces. It's positive where a face would shrink, and x is along the cell's first axis.", "surface_stress_N_per_m": {"xx": 4.14, "yy": 4.13, "xy": 4.51}}, "levels_eV": {"the_top's_vacuum_over_the_bottom's": {"r²SCAN+rVV10": 0.0, "r²SCAN": 0.0, "PBEsol": 0.0, "LDA": 0.0, "HSE06": 0.0}, "about_the_edges": "Against the vacuum beside each face. The film's own edges are its last filled and first empty levels, wherever in the film they lie. The crystal's edges are those of the bulk, placed by the mean potential at the middle layers' cations, so they leave out surface states and confinement.", "the_film's_own_edges": {"r²SCAN+rVV10": {"top": {"ionisation_energy": 7.2, "electron_affinity": 6.02}, "bottom": {"ionisation_energy": 7.2, "electron_affinity": 6.02}, "gap": 1.18}, "one-shot HSE06": {"top": {"ionisation_energy": 8.12, "electron_affinity": 5.75}, "bottom": {"ionisation_energy": 8.12, "electron_affinity": 5.75}, "gap": 2.37}, "HSE06": {"top": {"ionisation_energy": 8.03, "electron_affinity": 5.67}, "bottom": {"ionisation_energy": 8.03, "electron_affinity": 5.67}, "gap": 2.36}}, "the_crystal's_edges": {"r²SCAN+rVV10": {"top": {"ionisation_energy": 7.75, "electron_affinity": 5.29}, "bottom": {"ionisation_energy": 7.75, "electron_affinity": 5.29}, "gap": 2.46}, "one-shot HSE06": {"top": {"ionisation_energy": 8.64, "electron_affinity": 4.96}, "bottom": {"ionisation_energy": 8.64, "electron_affinity": 4.96}, "gap": 3.68}, "HSE06": {"top": {"ionisation_energy": 8.66, "electron_affinity": 4.93}, "bottom": {"ionisation_energy": 8.66, "electron_affinity": 4.93}, "gap": 3.73}}}, "r²SCAN+rVV10_structure": {"about": "Coordinations are Hoppe's effective ones, with their weighted bond lengths. An anion's charge is Bader's, with its hydrogens'. A face's anions are those down to 1.2 Å under its outer layer of cations.", "space_group_within_0.05_A": "Cmmm", "its_cut_leaves_two_like_faces": true, "the_crystal": {"coordination": 6.0, "bond_A": 1.887, "bader_charge_e": 2.59, "anions": ["4 O on 3 cations at 1.89 Å, -1.30 e"]}, "layers_of_cations_from_the_top": {"coordination": [3.9, 5.0, 3.9], "bond_A": [1.801, 1.94, 1.801], "bader_charge_e": [2.34, 2.46, 2.34]}, "spacings_between_them_A": [1.334, 1.334], "their_changes_from_the_crystal's_percent": [-7.2, -7.2], "each_face's_anions_and_any_foreign_ones_inside": {"top": ["2 O on 2 cations at 1.93 Å, -1.14 e"], "bottom": ["2 O on 2 cations at 1.93 Å, -1.14 e"]}, "cell_A": [[4.404, 0.0, 0.0], [0.0, 4.404, 0.0], [0.0, 0.0, 17.2]], "fractional_positions": {"O": "0.2792 0.2792 0.5923; 0.7208 0.7208 0.5923; 0.2087 0.7913 0.5000; 0.7913 0.2087 0.5000; 0.7208 0.7208 0.4077; 0.2792 0.2792 0.4077", "Ge": "0.0000 0.0000 0.5775; 0.5000 0.5000 0.5000; 0.0000 0.0000 0.4225"}}, "run_times": ["a crystal's r²SCAN+rVV10 relaxation in VASP, with steps from PET-MAD, 2 runs (6 to 12 atoms): 347 to 884 s each on 16 vCPUs (AMD EPYC).", "a search of the faces with the learned potential PET-MAD, 2 runs (9 atoms): 59 to 69 s each on 16 vCPUs (AMD EPYC).", "a film's r²SCAN+rVV10 relaxation in VASP, with steps from PET-MAD, 5 runs (9 atoms): 258 to 1,767 s each on 8 vCPUs (AMD EPYC, Intel Xeon).", "relaxations with the learned potential PET-MAD (9 atoms): 25 s on 8 vCPUs (Intel Xeon).", "a film's single points in VASP, in r²SCAN+rVV10, r²SCAN, PBEsol and the LDA, with Bader's charges by critic2 (9 atoms): 358 s on 8 vCPUs (AMD EPYC).", "a film's one-shot HSE06 single point in VASP, after one in r²SCAN+rVV10 (9 atoms): 127 s on 16 vCPUs (Intel Xeon).", "a film's HSE06 single point in VASP, after one in r²SCAN+rVV10 (9 atoms): 393 s on 16 vCPUs (Intel Xeon).", "a crystal's single points in VASP, in r²SCAN+rVV10, r²SCAN, PBEsol and the LDA, with Bader's charges by critic2 (6 atoms): 159 s on 8 vCPUs (AMD EPYC).", "a crystal's one-shot HSE06 single point in VASP, after one in r²SCAN+rVV10 (6 atoms): 295 s on 8 vCPUs (AMD EPYC).", "a crystal's HSE06 single point in VASP, after one in r²SCAN+rVV10, 2 runs (6 atoms): 2,051 to 4,934 s each on 32 vCPUs (AMD EPYC).", "a crystal's single points in VASP, in r²SCAN+rVV10, r²SCAN, PBEsol and the LDA, with Bader's charges by critic2 (6 atoms): 267 s on 16 vCPUs (AMD EPYC).", "a crystal's one-shot HSE06 single point in VASP, after one in r²SCAN+rVV10 (6 atoms): 287 s on 16 vCPUs (Intel Xeon)."]}